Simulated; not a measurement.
{"formula": "CsGdS2", "space_group": "R-3m", "property": "band gap and magnetic moments under pressure", "method": {"name": "r²SCAN+rVV10, from cells of slightly less and more volume with the shape and atoms relaxed, at 0 K", "program": "dft", "known_error": "In our tests of r²SCAN on nine mostly stiff crystals without moments, the gap's dE/d ln V was on average 1.0 eV from the measured one and its dE/dP 7 meV per GPa, though a soft crystal's error per GPa can be many times that, and those tests say nothing of a magnet's slopes."}, "notes": ["The remaining notes are on the crystal's structure and ground state.", "The gap in r²SCAN+rVV10 is typically 20 to 30% too narrow, by our tests.", "r²SCAN+rVV10 can choose the wrong magnetic order, or give one to a crystal that really has none."], "structure": {"cell": {"a": 4.106, "c": 24.085}, "sites": [["Cs", "3a", 0, 0, 0], ["Gd", "3b", 0, 0, 0.5], ["S", "6c", 0, 0, 0.2281]], "relaxed_in": "r²SCAN+rVV10", "starting_structure": "a measured one from the Crystallography Open Database"}, "values": {"gap_slope_with_pressure_meV_per_GPa": -43.5, "gap_slope_with_log_volume_eV": 2.0, "least_direct_gap_slope_with_log_volume_eV": 1.71, "log_moment_slope_with_log_volume": 0.01, "hydrostatic_bulk_modulus_GPa": 46.0}, "ground_state": {"method": "r²SCAN+rVV10", "program": "dft", "energy_above_hull_meV_per_atom": 0, "band_gap_eV": 2.46, "magnetic_order": "antiferromagnetic"}, "notes_on_the_results": {"notes": ["With 2% less and more volume (steps of 0.02 in ln V), and the shape and atoms relaxed, in the same magnetic order, the pressure changes by +0.96 and −0.88 GPa, which is a bulk modulus of 46.0 GPa. Each 1% of volume changes a by 0.35% and c by 0.30%.", "The r²SCAN+rVV10 gap changes by −42 meV when squeezed and by +39 meV when stretched, so dE/d ln V is 2.00 eV and dE/dP is −43.5 meV per GPa.", "The least direct gap changes by −36 meV when squeezed and by +33 meV when stretched, so its dE/d ln V is 1.71 eV and its dE/dP is −37.2 meV per GPa.", "The integral of the spin density's size, which is 1.78 μB per atom, changes by −0.02% when squeezed and by +0.02% when stretched, so d ln m/d ln V is 0.01."]}, "run_times": {"this_property": ["r²SCAN+rVV10 relaxation in a fixed cell, 7 runs (8 atoms, 200 k-points, spin-polarised): from 15 s (1 step) to 25 s (3 steps) on 16 vCPUs (AMD EPYC), summing to 2.3 min.", "r²SCAN+rVV10 single point with band energies, 3 runs (8 atoms, 200 k-points, bands at 29 k-points, spin-polarised): 8 to 12 s each on 16 vCPUs (AMD EPYC), summing to 30 s.", "Together these used 45 vCPU-minutes."]}}